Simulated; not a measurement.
{"formula": "Ba3Hf2TiO9", "space_group": "P-3m1", "property": "phonon spectrum", "method": {"name": "harmonic phonons by finite displacements in r²SCAN", "program": "The DFT code for the forces and phonopy 4.13 for the interpolation, with our own scripts for the force constants and sums", "known_error": "In our tests of r²SCAN on insulators without moments, the highest optical frequency at Γ, without any longitudinal shift, was typically 1.3% from the measured one (91 crystals) and the entropy at 298 K 1.2% (62), with nine in ten within about 6 and 4%, but one soft polar mode was 30% too low."}, "notes": ["The force constants are from frozen waves at 4 distinct wavevectors, on a superlattice that is at least 11 Å across.", "The LO–TO splitting is from Born charges and ε∞ found by perturbation theory with r²SCAN.", "The optical frequencies at Γ are without the shift of the longitudinal modes.", "The sums over the modes are given whether or not the crystal survives to each temperature, and leave out anharmonicity and thermal expansion.", "An instability between the calculated wavevectors could be missed, as could a weak one to a uniform strain.", "The Debye temperature is that of a Debye spectrum with the same mean frequency, and can lie far from the usual one, which rests on the sound waves.", "The dispersion's lines are in the reciprocal axes of the conventional cell, and run from Γ up to the wave that doubles the primitive cell. A point with * is interpolated, which is least sure for the lowest branches, and can make a real mode imaginary. At ζ = 0 the longitudinal modes have their shift for that direction.", "The values leave out spin–orbit coupling.", "The remaining notes are on the crystal's structure and ground state.", "In a wide-gap oxide of Ti, V, Nb, Ta, Mo or W, the gap in r²SCAN is typically 0 to 15% below the measured edge of absorption, by our tests."], "values": {"has_imaginary_modes": false, "highest_frequency_cm-1": 803, "optical_frequencies_at_gamma_cm-1": [91, 102, 104, 104, 105, 105, 129, 129, 132, 158, 158, 161, 161, 163, 170, 171, 173, 173, 213, 223, 223, 247, 247, 249, 298, 306, 306, 373, 373, 387, 387, 422, 433, 465, 465, 488, 488, 493, 558, 558, 754, 794], "highest_longitudinal_frequency_at_gamma_cm-1": 796, "frequencies_at_zone_boundary_cm-1": {"A": [68, 68, 73, 73, 103, 108, 118, 118, 118, 120, 120, 120, 137, 142, 142, 159, 159, 164, 213, 213, 215, 220, 220, 238, 288, 295, 295, 304, 304, 313, 313, 400, 402, 402, 423, 463, 464, 464, 491, 491, 556, 556, 700, 717, 803], "M": [79, 85, 86, 94, 94, 96, 96, 100, 102, 111, 135, 148, 160, 160, 170, 181, 205, 212, 217, 223, 226, 236, 239, 255, 290, 310, 310, 310, 322, 331, 351, 364, 370, 430, 433, 444, 465, 470, 480, 495, 507, 560, 721, 743, 769], "L": [90, 90, 92, 93, 97, 98, 99, 101, 108, 111, 144, 146, 162, 168, 173, 184, 191, 209, 211, 215, 216, 240, 247, 248, 281, 288, 299, 300, 305, 352, 356, 360, 365, 433, 441, 462, 470, 471, 475, 486, 487, 562, 715, 740, 772]}, "dispersion_cm-1": {"(ζ, 0, 0)": {"ζ = 0": [0, 0, 0, 91, 102, 104, 104, 105, 108, 129, 132, 132, 158, 161, 161, 163, 170, 170, 171, 173, 213, 223, 223, 247, 247, 249, 296, 298, 306, 371, 373, 387, 387, 422, 433, 438, 465, 465, 488, 493, 542, 558, 679, 754, 794], "ζ = 1/4*": [53, 55, 90, 93, 97, 99, 100, 104, 108, 128, 132, 143, 153, 160, 166, 184, 189, 191, 196, 203, 210, 222, 227, 243, 269, 277, 301, 302, 308, 355, 367, 382, 382, 425, 434, 449, 460, 463, 486, 494, 523, 559, 697, 750, 783], "ζ = 1/2": [79, 85, 86, 94, 94, 96, 96, 100, 102, 111, 135, 148, 160, 160, 170, 181, 205, 212, 217, 223, 226, 236, 239, 255, 290, 310, 310, 310, 322, 331, 351, 364, 370, 430, 433, 444, 465, 470, 480, 495, 507, 560, 721, 743, 769]}, "(ζ, ζ, 0)": {"ζ = 0": [0, 0, 0, 91, 102, 104, 104, 105, 108, 129, 132, 132, 158, 161, 161, 163, 170, 170, 171, 173, 213, 223, 223, 247, 247, 249, 296, 298, 306, 371, 373, 387, 387, 422, 433, 438, 465, 465, 488, 493, 542, 558, 679, 754, 794], "ζ = 1/3*": [78, 86, 88, 88, 94, 94, 104, 105, 105, 117, 119, 119, 172, 172, 180, 184, 202, 202, 225, 230, 230, 270, 275, 275, 297, 297, 300, 300, 310, 323, 353, 353, 355, 435, 445, 445, 463, 470, 470, 500, 500, 556, 727, 756, 756], "ζ = 1/2": [79, 85, 86, 94, 94, 96, 96, 100, 102, 111, 135, 148, 160, 160, 170, 181, 205, 212, 217, 223, 226, 236, 239, 255, 290, 310, 310, 310, 322, 331, 351, 364, 370, 430, 433, 444, 465, 470, 480, 495, 507, 560, 721, 743, 769]}, "(0, 0, ζ)": {"ζ = 0": [0, 0, 0, 95, 102, 104, 104, 105, 105, 129, 129, 134, 158, 158, 161, 161, 163, 171, 173, 173, 213, 223, 223, 247, 247, 249, 286, 306, 306, 373, 373, 387, 387, 408, 422, 451, 465, 465, 488, 488, 558, 558, 673, 754, 796], "ζ = 1/4*": [42, 42, 72, 90, 90, 97, 112, 115, 115, 130, 132, 132, 134, 140, 140, 167, 167, 184, 184, 196, 198, 227, 227, 245, 263, 263, 287, 305, 305, 348, 348, 397, 397, 405, 421, 458, 464, 464, 489, 489, 557, 557, 682, 739, 800], "ζ = 1/2": [68, 68, 73, 73, 103, 108, 118, 118, 118, 120, 120, 120, 137, 142, 142, 159, 159, 164, 213, 213, 215, 220, 220, 238, 288, 295, 295, 304, 304, 313, 313, 400, 402, 402, 423, 463, 464, 464, 491, 491, 556, 556, 700, 717, 803]}}, "density_of_states": {"bin_width_cm-1": 50, "percent_of_modes": [0, 13, 14, 12, 12, 9, 8, 6, 6, 10, 2, 2, 0, 0, 4, 2, 0]}, "mean_frequency_cm-1": 291, "mean_frequency_by_element_cm-1": {"Ba": 109, "Hf": 164, "Ti": 292, "O": 380}, "debye_temperature_of_the_mean_frequency_K": 558, "widest_gap_cm-1": 111, "branch_groups": [{"branches": 42, "range_cm-1": [0, 562], "kinetic_energy_percent": {"O": 57, "Ba": 21, "Hf": 14}}, {"branches": 3, "range_cm-1": [673, 803], "kinetic_energy_percent": {"O": 97}}], "zero_point_energy_meV_per_atom": 54.1, "vibrational_free_energy_meV_per_atom": {"50 K": 54, "100 K": 52, "200 K": 40, "298 K": 19, "600 K": -83, "1000 K": -275}, "vibrational_entropy_J_per_K_mol_atoms": {"50 K": 1.8, "100 K": 6.7, "200 K": 16.4, "298 K": 24.0, "600 K": 39.7, "1000 K": 52.0}, "isochoric_heat_capacity_J_per_K_mol_atoms": {"50 K": 4.2, "100 K": 10.3, "200 K": 17.4, "298 K": 20.6, "600 K": 23.6, "1000 K": 24.5}, "isochoric_specific_heat_at_298_K_J_per_g_K": 0.322, "mean_on_site_force_constant_N_per_m": {"Ba": 113, "Hf": 355, "Ti": 279, "O": 164}, "rms_displacement_along_one_axis_at_298_K_Å": {"Ba": 0.075, "Hf": 0.053, "Ti": 0.063, "O": 0.082}, "rms_displacement_along_one_axis_at_0_K_Å": {"Ba": 0.035, "Hf": 0.026, "Ti": 0.039, "O": 0.059}, "rms_displacement_by_axis_at_298_K_Å": {"Ba": {"c": 0.076, "perpendicular to c": 0.075}, "Hf": {"c": 0.052, "perpendicular to c": 0.053}, "Ti": {"c": 0.064, "perpendicular to c": 0.063}, "O": {"c": 0.082, "perpendicular to c": 0.082}}}, "structure": {"cell": {"a": 5.816, "c": 7.128}, "sites": [["Ba", "1a", 0, 0, 0], ["Ba", "2d", "1/3", "2/3", 0.3363], ["Hf", "2d", "1/3", "2/3", 0.8284], ["Ti", "1b", 0, 0, 0.5], ["O", "3e", 0.5, 0, 0], ["O", "6i", 0.162, 0.838, 0.6606]], "relaxed_in": "r²SCAN", "starting_structure": "a calculated one from the Alexandria database"}, "ground_state": {"method": "r²SCAN", "program": "dft", "energy_above_hull_meV_per_atom": 5, "magnetic_order": "none"}, "notes_on_the_results": {"notes": ["The zone's boundary is listed only where a wave doubles the cell. The softest mode there has 58% of its kinetic energy on Ba and 36% on Hf, and moves the atoms mostly perpendicular to c. Ba moves furthest."]}, "run_times": {"this_property": ["r²SCAN single point (15 atoms, 144 k-points): 19 s on 4 vCPUs (AMD EPYC).", "r²SCAN single point, 56 runs: from 12 s (15 atoms, 144 k-points) to 38 s (30 atoms, 72 k-points) on 16 vCPUs, summing to 24 min.", "r²SCAN DFPT permittivity and Born charges with their ground state (15 atoms, 4×4×4 k-mesh, further k-points of its own for the field's response): 18 s on 16 vCPUs (AMD EPYC).", "phonopy, phonon spectrum and thermal properties from given force constants (15 atoms): 4 s on 4 vCPUs (AMD EPYC).", "phonopy, phonon density of states from given force constants (15 atoms): 2 s on 4 vCPUs (AMD EPYC).", "phonopy, phonon dispersion from given force constants (15 atoms): 1 s on 4 vCPUs (AMD EPYC).", "Together these used 6.4 vCPU-hours."]}}